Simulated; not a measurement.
{"formula": "ICl3", "space_group": "P2_1/c", "property": "point defect", "of": {"defect": "interstitial Li"}, "method": {"name": "r²SCAN+rVV10 supercell at one k-point, searched from several starting structures in PBEsol, corrected for its size, and set against HSE06's band edges", "program": "VASP 6.6.1, with our DFT code for the band edges and the permittivity, and pydefect 0.10.1 for the correction"}, "notes": ["Charges from +1 to −3 were calculated, in a supercell of 48 atoms whose images lie 10.5 Å apart. There, at one mean-value k-point, away from Γ, VASP relaxed 13 defect structures with PBEsol, and then, with r²SCAN+rVV10, the best at each charge that the defect held. A relaxation stops, often at its first step in the second functional, once it is predicted to gain under 4 meV more in the first or 8 meV in the second, and that gain is counted. One that runs out of steps may have up to 50 meV left. The size correction (after Kumagai and Oba) uses a static permittivity of 4.5 to 11.6 by axis.", "Only its likeliest places were calculated, so a lower one may have been missed. Only the nearest neighbours are listed, so longer bonds may be left out.", "The remaining notes are on the crystal's structure and ground state.", "The gap of a halide in r²SCAN+rVV10 is typically 25 to 35% too narrow, by our tests."], "caution": "Some of these results are doubtful; see the notes after them.", "structure": {"cell": {"a": 5.685, "b": 12.338, "c": 7.247, "beta": 108.73}, "sites": [["I", "4e", 0.0509, 0.1597, 0.0186], ["Cl", "4e", 0.2517, 0.7474, 0.3042], ["Cl", "4e", 0.2936, 0.0775, 0.3212], ["Cl", "4e", 0.2935, 0.0869, 0.8313]], "relaxed_in": "r²SCAN+rVV10", "starting_structure": "a guess, made by putting other elements into another crystal's structure, and relaxing or resizing it with learned potentials"}, "values": {"stable_charges": null, "transition_levels": null, "formation_energy_with_fermi_level_at_valence_band_top_eV": null, "formation_energy_with_fermi_level_in_mid_gap_eV": null}, "ground_state": {"method": "r²SCAN+rVV10", "program": "our DFT code", "energy_above_hull_meV_per_atom": 0, "magnetic_order": "none"}, "notes_on_the_results": {"notes": ["The band edges are HSE06's, by our DFT code, 2.9 eV apart. Aligned by the mean electrostatic potential, HSE06's valence-band top lies 0.50 eV below r²SCAN+rVV10's, and its conduction-band bottom 0.27 eV above r²SCAN+rVV10's, whose gap is 2.12 eV with the supercell's settings. These values leave out spin–orbit coupling, which narrows the ground state's gap by 0.02 eV. Unless it is said below, a deep level stays put while those edges move, so its depth changes by that edge's shift.", "The defect's levels aren't settled, since at a charge of −3 the whole cell rearranged. Started from the same rearrangement, the perfect supercell gains nothing that matters in PBEsol, so the rearrangement is the defect's own, and reaches too far for this cell.", "The study goes on without counting those runs of the defect, so none of the numbers below is settled. That leaves no calculated state at a charge of −3, though one there may be stable. It may lie far lower, so any formation energy below may be far too high, and any charge beyond those that were calculated is a guess. As the Fermi level rises through the gap, the defect's charge goes from +1 to 0, then −1, then −2. (+1/0) lies 1.96 eV above the valence-band top and 0.93 eV below the conduction-band bottom. (0/−1) lies 2.03 eV above the valence-band top and 0.86 eV below the conduction-band bottom. (−1/−2) lies 2.31 eV above the valence-band top and 0.57 eV below the conduction-band bottom. A missing state could only deepen the donor level.", "At a charge of +1, it has 6 Cl at 2.63 to 2.93 Å. At a charge of 0, with one unpaired electron and 69% of the atoms' spin on one I and one Cl, it has 5 Cl at 2.33 to 2.74 Å. At a charge of −1, it has 6 Cl at 2.37 to 2.85 Å, and one Cl atom has moved 0.8 Å off its site. At a charge of −2, with one unpaired electron and 75% of the atoms' spin on one I and one Cl, it has 5 Cl at 2.33 to 2.82 Å, and 2 Cl atoms have moved 0.8 to 0.9 Å off their sites.", "Formation energy, not settled: 1.03 eV with the Fermi level in mid-gap (−0.41 eV at the valence-band top and 0.11 eV at the conduction-band bottom), with a chemical potential, counted from the element at 0 K, of −4.13 eV for Li, in equilibrium with I₂ gas at 1000 K and 1 bar and solid LiCl from the Materials Project. By these energies the crystal can't form from Cl₂ and I₂ at 1000 K and 1 bar (−1.20 eV for Cl and −1.06 eV for I), so the growth that needs the least of those gases is taken, whether or not it is the best. Where the energy is below zero, the defect would form until it had moved the Fermi level.", "At a charge of 0 the defect can capture a hole from the valence-band top, which frees 1.96 eV. Its luminescence isn't settled, since its levels aren't, so these numbers are only for information. The atoms then move, by 6.3 amu^½ Å in mass-weighted distance, and give 0.98 eV to phonons, so the emission peaks at 0.98 eV. Of that relaxation, 0.10 eV is the correction for the cell's size, mostly for the ions' polarisation beyond it. The motion and its forces are only those within the cell. By the forces that set off that motion, the phonons' mean energy is 17 meV, and so the Huang–Rhys factor is 59. That makes the band 0.30 eV wide at half its height in the cold, and 0.54 eV at 300 K. The two states' parabolas cross 0.24 eV up, which is the classical barrier to capture without light. Any error in HSE06's gap passes into these energies.", "At a charge of −3 at least one starting structure didn't settle, or rearranged the whole cell, and is left out. At a charge of −1 or −2 the defect has more electrons than its kind usually holds. The extra electrons may be trapped on the host's atoms beside it, and no run shows whether they would be lower if trapped far away.", "These further numbers aren't settled. A state at a charge of −3 isn't counted, since the whole cell rearranged. If it is counted, then by r²SCAN+rVV10's own states, at +1, 0, −1, −2 and −3, (−2/−3) lies 0.41 eV below the conduction-band bottom."], "on_the_method": {"known_error": "This sort of defect wasn't checked systematically, but donors' levels deeper than 0.1 eV were 0.4 eV from measured ones on average, and anion vacancies' 0.6 eV; formation energies were 0.5 eV off for Schottky and Frenkel pairs, nearly all in halides, and a like calculation of neutral oxygen vacancies was 0.8 eV off."}}, "run_times": {"this_property": ["Our DFT code, r²SCAN single point (16 atoms, 24 k-points): 18 s on 4 vCPUs (Intel Xeon).", "Our DFT code, r²SCAN single point (16 atoms, 90 k-points): 13 s on 16 vCPUs (Intel Xeon).", "Our DFT code, r²SCAN single point with band energies, 4 runs (16 atoms, 24 k-points): from 7 s (bands at 42 k-points) to 12 s (bands at 72 k-points) on 16 vCPUs (Intel Xeon), summing to 37 s.", "Our DFT code, r²SCAN single point with band energies, 3 runs (16 atoms): from 28 s to 29 s (both of those: 24 k-points, bands at 15 k-points) on 4 vCPUs (Intel Xeon), summing to 85 s.", "Our DFT code, HSE06 single point with band energies (16 atoms, 24 k-points, bands at 4 k-points): 95 s on 32 vCPUs (Intel Xeon).", "Our DFT code, r²SCAN DFPT Γ-point phonons, permittivity and Born charges with their ground state (16 atoms, 40 k-points, further k-points of its own for the field's response): 80 s on 16 vCPUs (Intel Xeon).", "pydefect, finite-size charge corrections, 17 runs: 1 to 3 s each on 4 vCPUs (AMD EPYC), summing to 34 s.", "Its runs, timed or not, include those on the perfect crystal, and any on an element, but not those behind its hull of competing phases."]}}